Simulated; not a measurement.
{"formula": "Ba5Ga2Sn", "space_group": "I4/mcm", "property": "a calculation that gave no result", "of": {"calculation": "magnetocrystalline anisotropy", "settings": {"functional": "r2SCAN", "self-consistent": false}}, "method": {"name": "magnetocrystalline anisotropy, for the crystal as relaxed in r²SCAN", "program": "dft"}, "caution": "The crystal's structure or ground state is in some doubt; see the notes after the results.", "structure": {"cell": {"a": 8.821, "c": 17.025}, "sites": [["Ba", "4c", 0, 0, 0], ["Ba", "16l", 0.1828, 0.6828, 0.1425], ["Ga", "8h", 0.3999, 0.8999, 0], ["Sn", "4a", 0, 0, 0.25]], "relaxed_in": "r²SCAN", "starting_structure": "a calculated one from the Alexandria database"}, "ground_state": {"method": "r²SCAN", "program": "dft", "energy_above_hull_meV_per_atom": 10, "magnetic_order": "ferromagnetic", "kind_of_order_is_decided_in_this_method": false}, "notes_on_the_results": {"notes": ["The anisotropy is not settled, since the spins' response to spin–orbit coupling could not be solved.", "The remaining notes are on the crystal's structure and ground state.", "The magnetic order is undecided, since the lowest states are too close to rank with confidence. DFT often gives a metal weak moments that the real one lacks, so this one's may not be real."]}, "run_times": {"this_calculation": ["r²SCAN single point with force-theorem magnetic anisotropy, stopped by an error (16 atoms, 75 k-points, spin-polarised): 1.8 min on 16 vCPUs (Intel Xeon)."]}}